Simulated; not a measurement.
{"formula": "BaV8O21", "space_group": "P-1", "property": "point defect", "of": {"defect": "Ba vacancy"}, "method": {"name": "HSE06 supercell at one k-point, with the atoms held where r²SCAN left them after a search in PBEsol, and corrected for its size", "program": "VASP 6.6.1, with our DFT code for the band gap and the permittivities, and pydefect 0.10.1 for the correction"}, "notes": ["Charges from +2 to −2 were calculated, in a supercell of 120 atoms whose images lie 9.2 Å apart. There, at one mean-value k-point, away from Γ, VASP relaxed 56 defect structures with PBEsol, and then, with r²SCAN, the best at each charge that the defect held. A relaxation stops, often at its first step in the second functional, once it is predicted to gain under 4 meV more in the first or 8 meV in the second, and that gain is counted. One that runs out of steps may have up to 50 meV left. The size correction (after Kumagai and Oba) uses a static permittivity of 13 to 31 by axis.", "At a charge of 0 or above, the vacancy's holes can bond the anions around it in many ways. So further starting structures brought those anions together, or moved one towards the empty site. The most promising new structures, if any, were also relaxed in r²SCAN, and count where it finds them clearly lower. A still lower one isn't ruled out.", "But for a few atoms, the crystal's cell is nearly 2 copies of a smaller one. The smaller cell's bands and phonon branches are folded into this one's zone, so a gap may be direct, or a state or mode lie at Γ, only by that folding.", "Each charge's spin was chosen at a k-point that splits degenerate levels, and in PBEsol unless another came close there, so a higher one may be the true one. Only the nearest neighbours are listed, so longer bonds may be left out.", "In such a compound of V, HSE06's gap may be too wide as well as too narrow, and the levels' depths err with it.", "The remaining notes are on the crystal's structure and ground state.", "The gap in r²SCAN is typically 20 to 30% too narrow, by our tests."], "caution": "Some of these results are doubtful; see the notes after them.", "structure": {"cell": {"a": 7.108, "b": 7.745, "c": 14.863, "alpha": 89.04, "beta": 89.86, "gamma": 76.87}, "sites": [["Ba", "2i", 0.2364, 0.053, 0.689], ["V", "2i", 0.0445, 0.8197, 0.9249], ["V", "2i", 0.083, 0.6637, 0.5214], ["V", "2i", 0.0712, 0.6195, 0.7293], ["V", "2i", 0.1568, 0.3772, 0.9275], ["V", "2i", 0.3426, 0.625, 0.0725], ["V", "2i", 0.4306, 0.3813, 0.269], ["V", "2i", 0.4117, 0.3397, 0.4762], ["V", "2i", 0.4553, 0.1803, 0.0753], ["O", "1a", 0, 0, 0], ["O", "1d", 0.5, 0, 0], ["O", "2i", 0.0249, 0.9098, 0.8264], ["O", "2i", 0.0319, 0.8154, 0.4455], ["O", "2i", 0.0639, 0.7698, 0.6242], ["O", "2i", 0.0959, 0.6111, 0.0335], ["O", "2i", 0.1071, 0.5716, 0.8587], ["O", "2i", 0.1423, 0.4236, 0.4667], ["O", "2i", 0.1325, 0.4251, 0.6878], ["O", "2i", 0.1727, 0.3335, 0.2611], ["O", "2i", 0.1913, 0.2344, 0.0492], ["O", "2i", 0.1931, 0.2236, 0.8555], ["O", "2i", 0.303, 0.7777, 0.1427], ["O", "2i", 0.3086, 0.765, 0.9514], ["O", "2i", 0.321, 0.6861, 0.7428], ["O", "2i", 0.3526, 0.5862, 0.523], ["O", "2i", 0.3907, 0.5706, 0.3123], ["O", "2i", 0.3927, 0.4274, 0.1408], ["O", "2i", 0.4026, 0.3872, 0.9652], ["O", "2i", 0.4324, 0.191, 0.5536], ["O", "2i", 0.4489, 0.2289, 0.3752], ["O", "2i", 0.4837, 0.0892, 0.1734]], "relaxed_in": "r²SCAN", "starting_structure": "a calculated one from the Materials Project"}, "values": {"host_band_gap_eV": 2.41, "stable_charges": null, "transition_levels": [{"charges": "+2/+1", "above_valence_band_eV": null, "below_conduction_band_eV": null}, {"charges": "+1/-2", "above_valence_band_eV": null, "below_conduction_band_eV": null}]}, "ground_state": {"method": "r²SCAN", "program": "our DFT code", "energy_above_hull_meV_per_atom": 9, "magnetic_order": "none"}, "notes_on_the_results": {"notes": ["VASP then ran HSE06 on four of the defect's structures and on the perfect cell, with the atoms held. Those are the states that were stable in r²SCAN or might become so, and the hybrid hasn't tested any other charge. The valence-band top is the perfect cell's highest level, moved by r²SCAN's step from its k-point to the true top, and the gap of 2.4 eV is HSE06's by our DFT code.", "As the Fermi level rises through the gap, the defect's charge seems to go from +2 to +1, then −2. (+2/+1) isn't settled, and came out 1.33 eV above the valence-band top and 1.09 eV below the conduction-band bottom. (+1/−2) isn't settled: at a charge of −1, its hole might trap itself in so polar a crystal, and no distortion that would trap it was calculated. Whatever that state's energy, the charges 0 and −2 cross 1.20 eV above the valence-band top and 1.22 eV below the conduction-band bottom. The charge of +1 may not be stable at all, since the state at a charge of −1 may lie lower.", "Counting from the valence-band top, the study from r²SCAN's energies, in the same gap, has (+2/−2) unsettled at 1.26 eV.", "At a charge of −2, its 9 nearest O (at first 2.78 to 2.92 Å away) move about 0.05 Å outwards. At a charge of +1, with one unpaired electron and 90% of the atoms' spin on two O and one V, one O atom nearby moves 3.1 Å, into the empty site, and then has 1 O at 1.24 Å, while one other O atom moves 2.3 Å towards the site. At a charge of +2, with two unpaired electrons and 95% of the atoms' spin on two O, one O atom nearby moves 2.7 Å, into the empty site, and then has 1 O at 1.23 Å, while one other O atom moves 2.3 Å towards the site.", "At a charge of +1, HSE06 leaves a force of 3.7 eV/Å, net of any in the perfect cell, on an atom, so that state might gain up to some tenths of an eV by relaxing.", "These further numbers aren't settled. By HSE06's own states, at +2, +1, 0 and −2, (+1/−2) lies 1.03 eV below the conduction-band bottom."], "on_the_method": {"known_error": "This sort of defect wasn't checked systematically, but donors' levels deeper than 0.1 eV were 0.3 eV from measured ones on average, and anion vacancies' 0.5 eV."}}, "run_times": {"this_property": ["Our DFT code, r²SCAN single point (60 atoms, 18 k-points): 47 s on 4 vCPUs (Intel Xeon 6975P-C).", "Our DFT code, HSE06 single point (60 atoms, 12 k-points): 5.7 min on 32 vCPUs (Intel Xeon).", "Our DFT code, r²SCAN single point with band energies (60 atoms, 24 k-points, bands at 4 k-points): 18 s on 16 vCPUs (AMD EPYC).", "Our DFT code, r²SCAN DFPT Γ-point phonons, permittivity and Born charges with their ground state (60 atoms, 32 k-points, further k-points of its own for the field's response): 32 min on 16 vCPUs (AMD EPYC).", "pydefect, finite-size charge corrections, 36 runs: 2 to 5 s each on 4 vCPUs, summing to 1.9 min.", "Its runs, timed or not, include those on the perfect crystal, and the semilocal search for the defect's structures."]}}